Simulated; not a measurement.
{"formula": "Ni2Pt5Ge", "space_group": "Pbam", "property": "band gap", "method": {"name": "HSE06, without phonons or spin–orbit coupling", "program": "dft", "known_error": "In our tests HSE06 closed several narrow gaps, of up to 0.3 eV, and an optical one of 0.75 eV. A zero can also be false where the real crystal has a lower symmetry."}, "notes": ["The remaining notes are on the crystal's structure and ground state.", "r²SCAN can give a metal moments that are too large, or that the real one lacks, and can choose the wrong order."], "structure": {"cell": {"a": 5.45, "b": 10.542, "c": 3.955}, "sites": [["Ni", "4g", 0.1949, 0.1372, 0], ["Pt", "2b", 0, 0, 0.5], ["Pt", "4g", 0.2066, 0.3909, 0], ["Pt", "4h", 0.0604, 0.738, 0.5], ["Ge", "2d", 0, 0.5, 0.5]], "relaxed_in": "r²SCAN", "starting_structure": "a calculated one from the Alexandria database"}, "values": {"band_gap_eV": 0.0}, "ground_state": {"method": "r²SCAN", "program": "dft", "energy_above_hull_meV_per_atom": 34, "band_gap_eV": 0.0, "band_gap_with_spin_orbit_eV": 0.0, "magnetic_order": "antiferromagnetic"}, "run_times": {"this_property": ["HSE06 single point with band energies (32 atoms, 18 k-points, bands at 16 k-points, spin-polarised): 10 min on 32 vCPUs (Intel Xeon).", "HSE06 single point (32 atoms, 18 k-points, spin-polarised): 3.2 min on 16 vCPUs (AMD EPYC).", "Together these used 6.2 vCPU-hours."]}}